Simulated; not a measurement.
{"formula": "SrLaCuAlO5", "space_group": "Pbcm", "property": "phonon spectrum", "method": {"name": "harmonic phonons by finite displacements in r²SCAN", "program": "Our DFT code for the forces and phonopy 4.13 for the interpolation, with our own scripts for the force constants and sums", "known_error": "In our tests of r²SCAN, 11 of 136 crystals with a measured structure had an imaginary mode, and in 7 crystals whose lowest mode was at 20i to 73i cm⁻¹, VASP's lay within 9 cm⁻¹ of it."}, "notes": ["The force constants are from frozen waves at 8 distinct wavevectors, on a superlattice that is at least 10 Å across.", "The LO–TO splitting is from Born charges and ε∞ found by perturbation theory in our DFT code with PBEsol+U, on the crystal as relaxed in PBEsol+U, with a U of 7 eV on Cu, so the longitudinal modes and the highest frequency are less sure than the rest.", "The zone's boundary is listed only where a wave doubles the cell.", "The dispersion's lines are in the reciprocal axes of the conventional cell, and run from Γ up to the wave that doubles the primitive cell. A point with * is interpolated, which is least sure for the lowest branches, and can make a real mode imaginary. At ζ = 0 the longitudinal modes have their shift for that direction. Only the lowest and the highest modes are listed, and … stands for the rest.", "A negative frequency is an imaginary one.", "Wavevectors q are in the reciprocal axes of the conventional cell.", "The remaining notes are on the crystal's structure and ground state.", "r²SCAN can choose the wrong magnetic order, or give one to a crystal that really has none."], "caution": "Some of these results are doubtful; see the notes after them.", "values": {"has_imaginary_modes": true, "most_imaginary_frequency_cm-1": -22, "most_imaginary_at": "q = (1/2, 0, 0)", "highest_frequency_cm-1": 920, "optical_frequencies_at_gamma_cm-1": [3, 46, 65, 71, 72, 73, 74, 76, 76, 84, 94, 100, 100, 106, 108, 110, 116, 125, 129, 133, 135, 135, 135, 142, 149, 150, 156, 161, 161, 162, 165, 167, 173, 173, 177, 177, 179, 187, 187, 190, 200, 203, 213, 215, 215, 224, 229, 235, 238, 239, 247, 253, 256, 262, 269, 274, 282, 289, 304, 309, 310, 322, 323, 328, 331, 339, 353, 357, 357, 361, 362, 368, 390, 391, 401, 426, 434, 439, 454, 464, 472, 474, 510, 513, 533, 537, 567, 577, 579, 583, 592, 601, 618, 705, 707, 743, 746, 792, 795, 802, 839, 839, 845, 906, 920], "frequencies_at_zone_boundary_cm-1": {"q = (1/2, 0, 0)": [-22, 10, 42, 54, 56, 59, 65, 66, 69, 72, 75, 79, 81, 95, 95, 106, 108, 115, 116, 121, 124, 126, 127, 131, 135, 137, 139, 140, 144, 145, 155, 159, 159, 163, 165, 170, 179, 179, 182, 183, 189, 197, 206, 207, 208, 213, 228, 230, 234, 237, 237, 240, 241, 242, 242, 260, 263, 263, 266, 292, 302, 309, 309, 313, 317, 331, 331, 335, 348, 355, 357, 362, 362, 363, 368, 391, 392, 415, 426, 440, 452, 452, 459, 464, 497, 508, 513, 538, 539, 567, 577, 579, 583, 588, 600, 615, 707, 707, 750, 776, 792, 799, 804, 839, 839, 877, 906, 919], "q = (1/2, 1/2, 0)": [19, 19, 49, 49, 60, 60, 64, 64, 66, 66, 87, 87, 94, 94, 100, 100, 111, 111, 113, 113, 129, 129, 135, 135, 141, 141, 145, 145, 152, 152, 154, 154, 160, 160, 167, 167, 177, 177, 185, 185, 187, 187, 195, 195, 207, 207, 212, 212, 226, 226, 237, 237, 238, 238, 264, 264, 265, 265, 283, 283, 292, 292, 318, 318, 322, 322, 332, 332, 358, 358, 360, 360, 379, 379, 380, 380, 386, 386, 432, 432, 439, 439, 479, 479, 494, 494, 537, 537, 554, 554, 580, 580, 580, 580, 612, 612, 707, 707, 757, 757, 799, 799, 831, 831, 839, 839, 914, 914], "q = (1/2, 0, 1/2)": [32, 32, 64, 64, 80, 80, 84, 84, 93, 93, 93, 93, 103, 103, 106, 106, 117, 117, 123, 123, 124, 124, 128, 128, 144, 144, 147, 147, 159, 159, 160, 160, 172, 172, 177, 177, 184, 184, 195, 195, 205, 205, 209, 209, 238, 238, 238, 238, 245, 245, 255, 255, 263, 263, 263, 263, 288, 288, 290, 290, 306, 306, 307, 307, 310, 310, 325, 325, 340, 340, 343, 343, 368, 368, 394, 394, 415, 415, 419, 419, 451, 451, 458, 458, 486, 486, 520, 520, 550, 550, 567, 567, 574, 574, 601, 601, 726, 726, 726, 726, 794, 794, 812, 812, 890, 890, 896, 896], "q = (0, 1/2, 0)": [38, 38, 48, 48, 54, 54, 73, 73, 78, 78, 85, 85, 91, 91, 95, 95, 109, 109, 109, 109, 124, 124, 129, 129, 142, 142, 143, 143, 154, 154, 164, 164, 165, 165, 170, 170, 173, 173, 181, 181, 182, 182, 193, 193, 205, 205, 208, 208, 224, 224, 228, 228, 260, 260, 267, 267, 269, 269, 284, 284, 286, 286, 312, 312, 322, 322, 323, 323, 354, 354, 360, 360, 378, 378, 380, 380, 390, 390, 439, 439, 451, 451, 455, 455, 498, 498, 535, 535, 554, 554, 580, 580, 586, 586, 617, 617, 708, 708, 745, 745, 795, 795, 833, 833, 839, 839, 919, 919], "q = (1/2, 1/2, 1/2)": [47, 47, 47, 47, 82, 82, 82, 82, 90, 90, 90, 90, 110, 110, 110, 110, 115, 115, 115, 115, 128, 128, 128, 128, 150, 150, 150, 150, 162, 162, 162, 162, 175, 175, 175, 175, 191, 191, 191, 191, 206, 206, 206, 206, 237, 237, 237, 237, 244, 244, 244, 244, 260, 260, 260, 260, 289, 289, 289, 289, 307, 307, 307, 307, 320, 320, 320, 320, 342, 342, 342, 342, 388, 388, 388, 388, 409, 409, 409, 409, 455, 455, 455, 455, 504, 504, 504, 504, 559, 559, 559, 559, 589, 589, 589, 589, 726, 726, 726, 726, 803, 803, 803, 803, 893, 893, 893, 893], "q = (0, 0, 1/2)": [62, 62, 72, 72, 74, 74, 80, 80, 89, 89, 99, 99, 102, 102, 106, 106, 112, 112, 120, 120, 127, 127, 137, 137, 144, 144, 147, 147, 154, 154, 166, 166, 169, 169, 190, 190, 194, 194, 197, 197, 197, 197, 209, 209, 235, 235, 239, 239, 244, 244, 250, 250, 250, 250, 263, 263, 288, 288, 293, 293, 293, 293, 311, 311, 312, 312, 325, 325, 332, 332, 348, 348, 372, 372, 404, 404, 409, 409, 418, 418, 446, 446, 462, 462, 486, 486, 522, 522, 551, 551, 566, 566, 575, 575, 606, 606, 723, 723, 724, 724, 792, 792, 810, 810, 890, 890, 897, 897], "q = (0, 1/2, 1/2)": [67, 67, 67, 67, 79, 79, 79, 79, 90, 90, 90, 90, 106, 106, 106, 106, 115, 115, 115, 115, 137, 137, 137, 137, 146, 146, 146, 146, 167, 167, 167, 167, 174, 174, 174, 174, 191, 191, 191, 191, 206, 206, 206, 206, 238, 238, 238, 238, 244, 244, 244, 244, 252, 252, 252, 252, 290, 290, 290, 290, 308, 308, 308, 308, 316, 316, 316, 316, 344, 344, 344, 344, 391, 391, 391, 391, 409, 409, 409, 409, 455, 455, 455, 455, 504, 504, 504, 504, 559, 559, 559, 559, 592, 592, 592, 592, 723, 723, 723, 723, 802, 802, 802, 802, 894, 894, 894, 894]}, "dispersion_cm-1": {"(ζ, 0, 0)": {"ζ = 0": [0, 0, 0, 3, 46, 65, 71, 72, 73, 74, 76, 76, 84, 94, 101, 106, 108, "…", 802, 839, 839, 879, 906, 920], "ζ = 1/4*": [-17, 7, 34, 50, 56, 58, 63, 66, 69, 73, 76, 80, 82, 94, 95, "…", 803, 839, 839, 878, 906, 919], "ζ = 1/2": [-22, 10, 42, 54, 56, 59, 65, 66, 69, 72, 75, 79, 81, 95, 95, "…", 804, 839, 839, 877, 906, 919]}, "(0, ζ, 0)": {"ζ = 0": [0, 0, 0, 3, 46, 65, 71, 73, 74, 76, 76, 82, 84, 94, 100, 101, 107, "…", 821, 839, 839, 845, 917, 920], "ζ = 1/4*": [21, 25, 33, 46, 49, 64, 66, 67, 74, 74, 79, 86, 86, 98, 100, "…", 825, 839, 839, 841, 918, 920], "ζ = 1/2": [39, 39, 48, 48, 54, 54, 73, 73, 78, 78, 85, 85, 91, 91, 95, 95, 109, 109, 109, 109, 124, 124, 129, 129, 142, 142, 143, 143, 154, 154, "…", 745, 745, 795, 795, 833, 833, 839, 839, 919, 919]}, "(0, 0, ζ)": {"ζ = 0": [0, 0, 0, 46, 56, 71, 72, 73, 74, 76, 76, 84, 88, 94, 100, 101, 106, "…", 839, 845, 861, 906, 920], "ζ = 1/4*": [33, 52, 65, 66, 67, 72, 74, 75, 86, 92, 93, 95, 100, 103, 103, 105, "…", 826, 864, 876, 906, 910], "ζ = 1/2": [62, 62, 72, 72, 74, 74, 80, 80, 89, 89, 99, 99, 102, 102, 106, 106, 112, 112, 120, 120, 127, 127, 137, 137, 144, 144, 147, 147, 154, 154, "…", 724, 724, 792, 792, 810, 810, 890, 890, 897, 897]}}, "density_of_states": {"bin_width_cm-1": 50, "percent_of_modes": [2, 10, 13, 13, 10, 8, 8, 6, 4, 4, 3, 5, 1, 0, 3, 2, 2, 2, 2], "percent_imaginary": "<0.1"}, "mean_frequency_cm-1": null, "zero_point_energy_meV_per_atom": null, "vibrational_entropy_J_per_K_mol_atoms": null, "isochoric_heat_capacity_J_per_K_mol_atoms": null}, "structure": {"cell": {"a": 7.952, "b": 11.031, "c": 5.435}, "sites": [["Sr", "4d", 0.2591, 0.0965, 0.25], ["La", "4d", 0.1913, 0.6338, 0.25], ["Cu", "4d", 0.0225, 0.3735, 0.25], ["Al", "4d", 0.4946, 0.3415, 0.25], ["O", "4a", 0, 0, 0], ["O", "4c", 0.0308, 0.25, 0], ["O", "4c", 0.4365, 0.25, 0], ["O", "4d", 0.2851, 0.8557, 0.25], ["O", "4d", 0.3783, 0.4746, 0.25]], "relaxed_in": "r²SCAN", "starting_structure": "a calculated one from the Materials Project"}, "ground_state": {"method": "r²SCAN", "program": "our DFT code", "energy_above_hull_meV_per_atom": 34, "magnetic_order": "antiferromagnetic"}, "notes_on_the_results": {"notes": ["There are imaginary modes at 1 of the 8 wavevectors that were calculated. The lowest calculated mode is 22i cm⁻¹ at q = (1/2, 0, 0). It has 38% of its kinetic energy on Sr, 32% on La, 16% on O and 13% on Cu, and moves the atoms mostly along c. So the crystal would probably distort at 0 K, unless zero-point motion prevents it. Heat can make such a structure stable, which harmonic phonons can't show.", "The optical frequencies at Γ are without the shift of the longitudinal modes, which takes none above the highest.", "The sums over the modes don't count as values, since they need every mode to be real. With every imaginary mode taken as a real one of the same size, the sums over the zone give a mean frequency of 323 cm⁻¹, a zero-point energy of 60.1 meV per atom, and at 298 K an entropy of 23.4 and a heat capacity of 19.8 J/(K·mol of atoms). The lowest gap in the spectrum runs from 618 to 705 cm⁻¹.", "The forces are those of its calculated antiferromagnetic order at 0 K.", "The remaining notes are on the crystal's structure and ground state.", "Without a U, the gap in r²SCAN of a compound with moments on an open d shell can be several times too narrow."]}, "run_times": {"this_property": ["Our DFT code, r²SCAN single point, 148 runs (spin-polarised): from 61 s (36 atoms, 128 k-points) to 9.2 min (72 atoms, 64 k-points) on 16 vCPUs, summing to 7.8 h.", "Our DFT code, PBEsol+U single point, 2 runs (36 atoms, 24 k-points, spin-polarised): 68 to 72 s each on 4 vCPUs (Intel Xeon).", "Our DFT code, PBEsol+U single point, 2 runs (36 atoms, 96 k-points, spin-polarised): 30 to 38 s each on 16 vCPUs (AMD EPYC).", "Our DFT code, PBEsol+U search for the lowest filling of the orbitals (36 atoms, 8 k-points, spin-polarised, light settings): 58 s on 4 vCPUs (Intel Xeon).", "Our DFT code, PBEsol+U relaxation (36 atoms, 54 k-points, spin-polarised, 6 steps): 59 s on 16 vCPUs (AMD EPYC).", "Our DFT code, PBEsol+U single point with band energies, 3 runs (36 atoms, 96 k-points, spin-polarised): from 43 s (bands at 7 k-points) to 2.2 min (bands at 39 k-points) on 16 vCPUs, summing to 4.5 min.", "Our DFT code, PBEsol+U DFPT permittivity and Born charges with their ground state (36 atoms, 48 k-points, further k-points of its own for the field's response, spin-polarised): 2.3 min on 16 vCPUs (AMD EPYC).", "phonopy, phonon spectrum and thermal properties from given force constants (36 atoms): 7 s on 4 vCPUs (AMD EPYC).", "phonopy, phonon density of states from given force constants (36 atoms): 3 s on 4 vCPUs (AMD EPYC).", "phonopy, phonon dispersion from given force constants (36 atoms): 2 s on 4 vCPUs (AMD EPYC).", "Together these used 127 vCPU-hours."]}}